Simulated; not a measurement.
{"formula": "Sb2S3", "space_group": "Pnma", "property": "the elastic constants, and the bulk, shear and Young's moduli", "method": {"name": "small strains, starting from the crystal as relaxed in PBE", "program": "our DFT code", "run_in": "PBE", "as_run": ["Our DFT code strained the relaxed crystal, in PBE."], "by_quantity": ["bulk modulus: PBE, Hill's mean"], "in_general": "The cell is strained slightly along each independent direction, its atoms are relaxed, and the elastic constants are read from the stresses, in the ground state's own method and magnetic order. The moduli are Hill's means for a dense polycrystal at 0 K. They say how a perfect crystal gives at first, and nothing of when it yields or breaks. Our DFT code, VASP or ABINIT gives the forces and stresses, and our own scripts fit the constants to them. Outside our DFT code they also relax the atoms, and they correct VASP's stress for its cutoff.", "caveats": ["The moduli of chains, molecules or separate atoms can depend strongly on how dispersion forces are treated. In our tests on seven such crystals, rVV10 multiplied r²SCAN's bulk modulus by 1.0 to 2.1, most in a noble gas and least in those with hydrogen bonds."]}, "notes": ["Our DFT code strained the relaxed crystal, in PBE.", "The moduli of chains, molecules or separate atoms can depend strongly on how dispersion forces are treated. In our tests on seven such crystals, rVV10 multiplied r²SCAN's bulk modulus by 1.0 to 2.1, most in a noble gas and least in those with hydrogen bonds."], "caution": "Some of these results are doubtful; see the notes after them.", "structure": {"cell": {"a": 12.226, "b": 3.873, "c": 11.242}, "sites": [["Sb", "4c", 0.0351, 0.25, 0.1714], ["Sb", "4c", 0.3602, 0.25, 0.9667], ["S", "4c", 0.0447, 0.25, 0.6248], ["S", "4c", 0.1983, 0.25, 0.3126], ["S", "4c", 0.3761, 0.25, 0.5568]], "relaxed_in": "PBE", "starting_structure": "a measured one from the Crystallography Open Database"}, "values": {"bulk_modulus_in_GPa": 16, "shear_modulus_in_GPa": 8, "Young's_modulus_in_GPa": 21}, "notes_on_the_results": {"notes": ["Elastic constants in GPa (atoms relaxed under strains of about 1%, x along a and y in the plane of a and b): C₁₁ = 11.5, C₁₂ = 8.0, C₁₃ = 7.1, C₂₂ = 80.3, C₂₃ = 17.0, C₃₃ = 33.3, C₄₄ = 22.3, C₅₅ = 9.8, C₆₆ = 1.1.", "A polycrystal, by Hill's mean: bulk modulus 15.9 GPa, shear modulus 8.3 GPa, Young's modulus 21.2 GPa, Poisson's ratio 0.28. The crystal is so anisotropic that the mean is only a rough guide, since Reuss's and Voigt's bounds put the bulk modulus between 10.9 and 21.0 GPa and the shear modulus between 3.8 and 12.8 GPa."]}, "run_times": {"this_calculation": ["Our DFT code, PBE relaxation in a fixed cell for the elastic constants, 7 runs (20 atoms, 40 k-points): from 21 s (7 steps) to 2.7 min (6 steps) on 16 vCPUs, summing to 6.5 min."]}}